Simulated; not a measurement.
{"subject": "Diffusion of one Cu adatom at a B step (with a triangular microfacet) of Zn(0001)", "series": ["Adatoms at a B step (with a triangular microfacet) of Zn(0001), in which the adatom changes", "Cu adatoms at a B step (with a triangular microfacet) of metals' close-packed faces, in which the substrate's metal changes"], "substrate": "The cell has Zn₁₀₈ and one adatom, in 7.78 × 18.63 Å at 90°, and is 25.9 Å high. It was cut from the hcp crystal (a = 2.594 Å in r²SCAN+rVV10, and r²SCAN+rVV10's c/a of 1.881), with close-packed rows along x, and its lowest 54 atoms are held. The slab is the vicinal (1 0 -1 8) face, whose straight steps have no kinks and lie only four or five rows apart. The clean slab was relaxed in each semilocal method, also from one random shake, which found nothing lower by over 0.02 eV. No other reconstruction was tried, whatever the real face does.", "method": {"r²SCAN+rVV10": "Plane-wave PAW in the DFT code, with a cutoff of 450 eV (the middle of a smooth one), 4 × 2 k-points shifted off Γ, Gaussian smearing of 0.15 eV extrapolated to zero, and a dipole correction. Sites and saddles were run without spin, unless a test of each found a lower magnetic state. Each site and saddle is converged to 0.03 eV/Å on DFT's own forces, and each saddle's DFT curvature along its path is negative or nearly zero, unless a doubt says otherwise. Forces had an SCF tolerance of 1e-6 eV an atom, which is looser than the default. Each energy had the default, and the program's search for lower electronic states.", "PBEsol": "Converged in the same way at its own lattice constant (+0.1%), with a cutoff of 420 eV. Its points began at r²SCAN+rVV10's, and it had no search of its own for other sites or paths.", "RPBE": "Converged in the same way at its own lattice constant (+3.2%), with a cutoff of 420 eV. r²SCAN+rVV10's points didn't give its barriers, so it had a search of its own, from those paths.", "search": "The learned potential PET-MAD-S v1.6.0 and then PET-OMAD-S v1.0.0, corrected to this case's 36 r²SCAN+rVV10 points, proposed the structures. From 18 unlike places it found 3 sites and traced 5 paths between sites, and 4 exchanges with one surface atom, of which DFT followed the lowest if it came within about 0.6 eV of the hops. Every energy here is DFT's, but which sites a saddle joins, and the stability of each point in other directions, rest on that corrected potential.", "left_out": "The energies have no zero-point or thermal part, and no spin–orbit coupling. The cell is neutral, and the surface has no defects but those named."}, "known_errors": ["Against 5 measured barriers along steps, r²SCAN+rVV10's median error is 35% (0.27 eV), and against 10 measured Ehrlich–Schwoebel barriers it is 0.15 eV (120% of their mean size), with 0.68 eV the worst. PBEsol's are 39% and 136%, and RPBE's 30% and 98%. Always guessing the median measured value would err by 18% and 0.05 eV (44%), so both miss our marks. It was noticed afterwards that one measured descent probably counts from a trap at the step's brink. Counted so, r²SCAN+rVV10's median error falls to 0.10 eV (85%), which still misses. Real steps have kinks, at which descent can be easier. On flat faces, mostly of metals, r²SCAN+rVV10's barriers have a median error of 26% against 87 measurements, which misses our mark of 20%.", "Against 26 measured adsorption energies of metal atoms, nearly all on metals, r²SCAN+rVV10's median error is 26% (0.53 eV; always guessing the measured median gives 15%), and it binds too strongly in 21. That misses our mark of 10%.", "A harder search from other starts, begun on another potential, was made for 7 random cases of this sort (1 slower one had not ended, and may do worse). It changed none of 27 barriers by over 0.03 eV, and 1 more had a value in only one of the searches. Rearranged structures are only met by chance, and it met one over 0.1 eV below the usual search's lowest in none of those cases.", "In 4 random cases at steps, one more layer with a finer k-mesh and more vacuum changed barriers by a mean of 0.02 eV (4% of their mean size) and at most 0.05 eV, and adsorption energies by a mean of 0.01 eV (1% or less of their mean size) and at most 0.01 eV. It changed one case's Ehrlich–Schwoebel barriers by more, from +0.09 to -0.06 eV by a hop, and from -0.07 to -0.16 by exchange. Wider terraces weren't tried. "], "meanings": "An adsorption energy is from the clean slab and the free atom, and is negative where the atom binds. The terrace's hop runs along the step, between the first and second rows behind the edge's own. A barrier for descending counts from the lowest site at the brink, or from the terrace's if the brink has none. An Ehrlich–Schwoebel barrier is the descent's saddle less that of the terrace's hop. In an exchange the adatom takes the place of an atom of the edge, and pushes it out to the step's foot. Exchange on the terrace and along the foot isn't covered, though on some (100) faces it is the terrace's easier move.", "energies_eV": {"barrier for hopping on the terrace": {"r²SCAN+rVV10": 0.036, "PBEsol": 0.041, "RPBE": 0.045}, "barrier for hopping along the step's foot": {"r²SCAN+rVV10": 0.352, "PBEsol": 0.358, "RPBE": 0.348}, "barrier for descending by a hop": {"r²SCAN+rVV10": 0.044, "PBEsol": 0.068, "RPBE": 0.032}, "Ehrlich–Schwoebel barrier, by a hop": {"PBEsol": 0.027, "RPBE": -0.012}, "barrier for descending by exchange": {"r²SCAN+rVV10": 0.026, "PBEsol": 0.03, "RPBE": 0.032}, "Ehrlich–Schwoebel barrier, by exchange": {"PBEsol": -0.011, "RPBE": -0.012}, "energy at the step's foot, from the terrace": {"PBEsol": -1.106, "RPBE": -0.909}, "adsorption energy at the step's foot": {"r²SCAN+rVV10": -3.557, "PBEsol": -3.532, "RPBE": -2.618}, "adsorption energy in the rearranged structure": {"r²SCAN+rVV10": -3.55}}, "agreement_between_methods": ["The barrier for hopping along the step's foot spans 0.010 eV among these 3 methods, or 3% of their mean size.", "The adsorption energy at the step's foot spans 0.939 eV among these 3 methods, or 29% of their mean size.", "Of descent by a hop and descent by exchange, descent by exchange is lower in PBEsol, while the two lie within 0.02 eV in r²SCAN+rVV10 and RPBE."], "rates_per_second": {"about": "At 25, 100, 250 and 400 °C, for crossing one copy of that saddle from the site that its barrier counts from, by transition-state theory with no tunnelling or recrossing. Every method takes r²SCAN+rVV10's prefactors, which treat the adatom alone, on a held slab, as a quantum harmonic oscillator. The prefactors haven't been checked against measurements, and an error of 0.1 eV in a barrier changes a rate 49-fold at 25 °C and 5.6-fold at 400 °C.", "hopping on the terrace": {"prefactor": "2.5e12, 2.5e12, 2.5e12, 2.5e12 (from vibrations of 2.0, 3.9 and 5.4 THz at the site, and 3.2 and 5.3 THz across the saddle)", "note": "The barrier is under 3 kT from 25 °C in r²SCAN+rVV10, PBEsol and RPBE. The motion is then no longer by separate hops, and the rate is only a scale.", "r²SCAN+rVV10": "6.2e11, 8.2e11, 1.1e12, 1.3e12", "PBEsol": "5.1e11, 7.0e11, 1.0e12, 1.2e12", "RPBE": "4.4e11, 6.2e11, 9.2e11, 1.1e12", "fastest_over_slowest": "1.4, 1.3, 1.2, 1.2"}, "hopping along the step's foot": {"prefactor": "3.0e12, 3.0e12, 3.0e12, 3.0e12 (from vibrations of 3.1, 4.6 and 5.3 THz at the site, and 4.3 and 5.9 THz across the saddle)", "r²SCAN+rVV10": "3.3e6, 5.2e7, 1.2e9, 6.9e9", "PBEsol": "2.6e6, 4.3e7, 1.1e9, 6.2e9", "RPBE": "3.9e6, 5.9e7, 1.3e9, 7.4e9", "fastest_over_slowest": "1.5, 1.4, 1.2, 1.2"}, "descending by a hop": {"prefactor": "2.0e12, 2.0e12, 2.0e12, 2.0e12 (from vibrations of 2.0, 3.9 and 5.4 THz at the site, and 3.9 and 5.3 THz across the saddle)", "note": "The barrier is under 3 kT from 25 °C in r²SCAN+rVV10, PBEsol and RPBE. The motion is then no longer by separate hops, and the rate is only a scale.", "r²SCAN+rVV10": "3.7e11, 5.2e11, 7.7e11, 9.5e11", "PBEsol": "1.4e11, 2.5e11, 4.5e11, 6.3e11", "RPBE": "5.9e11, 7.5e11, 1.0e12, 1.2e12", "fastest_over_slowest": "4.1, 3.1, 2.2, 1.9"}, "descending by exchange": {"prefactor": "2.5e12, 2.5e12, 2.5e12, 2.5e12 (assumed to be that for hopping on the terrace, so these rates may be tenfold off or more)", "note": "The barrier is under 3 kT from 25 °C in r²SCAN+rVV10, PBEsol and RPBE. The motion is then no longer by separate hops, and the rate is only a scale.", "r²SCAN+rVV10": "9.1e11, 1.1e12, 1.4e12, 1.6e12", "PBEsol": "7.8e11, 9.9e11, 1.3e12, 1.5e12", "RPBE": "7.2e11, 9.3e11, 1.2e12, 1.4e12", "fastest_over_slowest": "1.3, 1.2, 1.1, 1.1"}}, "sites_and_saddles_in_r²SCAN+rVV10": {"terrace site": {"nearest_neighbours_A": "1 Zn at 2.31, 1 Zn at 2.32, 1 Zn at 2.58, 1 Zn at 2.60", "distance_beyond_the_edge's_row_A": -3.23, "height_over_the_edge's_row_A": 1.66, "most_displaced_atom_of_the_slab": "Zn, by 0.37 Å", "adatom's_Bader_charge_e": -0.08, "adatom's_Hirshfeld_moment_muB": 0.0, "change_in_the_work_function_eV": -0.17, "atoms_around_the_adatom_A": "Cu 0.00 0.00 0.00; Zn 0.75 1.63 -1.45; Zn -0.76 -0.84 -2.03; Zn -1.91 1.36 -1.08; Zn 1.89 -0.77 -1.60; Zn -0.64 3.65 -0.71; Zn 3.28 1.42 -1.21; Zn 0.62 -2.93 -2.31; Zn -3.30 -0.77 -1.75; Zn 0.64 0.51 -3.91"}, "saddle on the terrace": {"energy_over_the_terrace_site_eV": 0.036, "nearest_neighbours_A": "1 Zn at 2.33, 2 Zn at 2.37", "distance_beyond_the_edge's_row_A": -3.48, "height_over_the_edge's_row_A": 1.73, "most_displaced_atom_of_the_slab": "Zn, by 0.30 Å", "adatom's_Bader_charge_e": -0.06, "adatom's_Hirshfeld_moment_muB": 0.0, "change_in_the_work_function_eV": -0.18, "adatom's_rough_share_of_the_motion_along_the_path": 0.61, "atoms_around_the_adatom_A": "Cu 0.00 0.00 0.00; Zn 0.00 1.87 -1.40; Zn -1.36 -0.53 -1.87; Zn 1.37 -0.53 -1.87; Zn -2.59 1.65 -1.18; Zn 2.59 1.65 -1.18; Zn 0.00 -2.67 -2.30; Zn 0.00 0.77 -3.90"}, "saddle of the descent by a hop": {"energy_over_the_terrace_site_eV": 0.044, "nearest_neighbours_A": "2 Zn at 2.30", "distance_beyond_the_edge's_row_A": 0.58, "height_over_the_edge's_row_A": 1.61, "most_displaced_atom_of_the_slab": "Zn, by 0.19 Å", "adatom's_Bader_charge_e": -0.08, "adatom's_Hirshfeld_moment_muB": 0.0, "change_in_the_work_function_eV": -0.25, "adatom's_rough_share_of_the_motion_along_the_path": 0.9, "atoms_around_the_adatom_A": "Cu 0.00 0.00 0.00; Zn -1.41 -0.04 -1.82; Zn 1.41 -0.04 -1.82; Zn 0.00 -2.28 -2.15; Zn 0.00 1.27 -3.71; Zn -2.60 -2.30 -2.20; Zn 2.60 -2.30 -2.20"}, "saddle of the descent by exchange": {"energy_over_the_terrace_site_eV": 0.026, "nearest_neighbours_A": "1 Zn at 2.34, 1 Zn at 2.36, 1 Zn at 2.38", "distance_beyond_the_edge's_row_A": -2.88, "height_over_the_edge's_row_A": 1.72, "most_displaced_atom_of_the_slab": "Zn, by 0.26 Å", "adatom's_Bader_charge_e": -0.06, "adatom's_Hirshfeld_moment_muB": 0.0, "change_in_the_work_function_eV": -0.18, "adatom's_rough_share_of_the_motion_along_the_path": 0.63, "atoms_around_the_adatom_A": "Cu 0.00 0.00 0.00; Zn -1.28 1.21 -1.54; Zn 0.13 -1.14 -2.06; Zn 1.48 1.16 -1.46; Zn -2.47 -1.08 -1.86; Zn 0.11 3.30 -0.85; Zn 2.72 -1.09 -1.89; Zn -3.79 1.11 -1.39"}, "site at the step's foot": {"nearest_neighbours_A": "1 Zn at 2.35, 2 Zn at 2.42, 1 Zn at 2.50, 1 Zn at 2.51", "distance_beyond_the_edge's_row_A": 1.8, "height_over_the_edge's_row_A": -0.54, "most_displaced_atom_of_the_slab": "Zn, by 0.52 Å", "adatom's_Bader_charge_e": -0.15, "adatom's_Hirshfeld_moment_muB": 0.0, "change_in_the_work_function_eV": -0.01, "atoms_around_the_adatom_A": "Cu 0.00 0.00 0.00; Zn -0.02 -0.51 -2.30; Zn 1.28 -2.03 0.30; Zn -1.31 -2.02 0.28; Zn 1.28 1.69 -1.32; Zn -1.32 1.68 -1.31; Zn 2.53 -0.52 -1.42; Zn -2.58 -0.53 -1.45; Zn -0.02 3.78 -0.73; Zn 1.30 -2.70 -2.51; Zn -1.34 -2.70 -2.51; Zn -0.02 -4.14 -0.39; Zn -0.02 1.56 -3.87"}, "saddle along the step's foot": {"energy_over_the_terrace_site_eV": -0.795, "nearest_neighbours_A": "1 Zn at 2.29, 1 Zn at 2.37, 2 Zn at 2.47", "distance_beyond_the_edge's_row_A": 1.82, "height_over_the_edge's_row_A": -0.55, "most_displaced_atom_of_the_slab": "Zn, by 0.52 Å", "adatom's_Bader_charge_e": -0.12, "adatom's_Hirshfeld_moment_muB": 0.0, "change_in_the_work_function_eV": -0.03, "adatom's_rough_share_of_the_motion_along_the_path": 0.71, "atoms_around_the_adatom_A": "Cu 0.00 0.00 0.00; Zn 0.00 -2.25 0.44; Zn 0.00 1.78 -1.57; Zn 1.33 -0.52 -2.01; Zn -1.33 -0.52 -2.01; Zn -2.51 -1.82 0.05; Zn 2.51 -1.83 0.05; Zn -2.58 1.60 -1.22; Zn 2.58 1.60 -1.22; Zn 0.00 -2.73 -2.50; Zn 1.31 3.77 -0.75; Zn -1.31 3.77 -0.75"}, "rearranged structure": {"energy_over_the_terrace_site_eV": -1.139, "nearest_neighbours_A": "1 Zn at 2.42, 2 Zn at 2.48, 2 Zn at 2.52, 2 Zn at 2.59, 1 Zn at 2.83", "distance_beyond_the_edge's_row_A": -0.15, "height_over_the_edge's_row_A": -0.16, "most_displaced_atom_of_the_slab": "Zn, by 2.31 Å, with its neighbours 1 Cu at 2.42, 1 Zn at 2.50, 2 Zn at 2.57, 1 Zn at 2.65 Å", "adatom's_Bader_charge_e": -0.21, "adatom's_Hirshfeld_moment_muB": 0.0, "change_in_the_work_function_eV": 0.0, "atoms_around_the_adatom_A": "Cu 0.00 0.00 0.00; Zn 1.14 2.08 0.44; Zn -1.30 -2.10 -0.20; Zn 1.28 -2.11 -0.22; Zn -0.03 -0.75 -2.41; Zn -1.31 1.48 -1.57; Zn -2.58 0.07 0.19; Zn 2.58 0.04 0.29; Zn 1.28 1.46 -2.05; Zn 2.59 -0.73 -2.40; Zn -2.61 -0.72 -2.45; Zn -0.04 3.67 -1.21"}}, "clean_surface": {"work_function_eV": {"r²SCAN+rVV10": 4.28, "PBEsol": 4.26, "RPBE": 3.95}}, "free_atom": {"moment_muB": {"r²SCAN+rVV10": 1.0, "PBEsol": 1.0, "RPBE": 1.0}}, "run_times": ["r²SCAN+rVV10 relaxation of a bulk metal in the DFT code (2 atoms): 10 s on 8 vCPUs (AMD EPYC).", "r²SCAN+rVV10 relaxation of a clean slab (108 atoms): 412 s on 16 vCPUs (AMD EPYC).", "search for sites and paths on the learned potential PET-MAD-S v1.6.0 (109 atoms): 587 s on 8 vCPUs (Intel Xeon).", "r²SCAN+rVV10 single points that steer the search in the DFT code, 6 runs (109 atoms): 17 to 27 s each on one H100.", "search for sites and paths on the learned potential PET-OMAD-S v1.0.0, corrected to the DFT points so far, 4 runs (109 atoms): 352 to 1,128 s each on 8 vCPUs (AMD EPYC, Intel Xeon).", "r²SCAN+rVV10 points that settle a minimum, and its search for lower states, in the DFT code, 3 runs (109 atoms): 32 to 41 s each on one H100.", "r²SCAN+rVV10 points that settle a saddle, and its search for lower states, in the DFT code, 4 runs (109 atoms): 43 to 48 s each on one H100.", "r²SCAN+rVV10 single point of a clean slab, with the search for lower states, in the DFT code (108 atoms): 334 s on 16 vCPUs (AMD EPYC).", "r²SCAN+rVV10 states of a free atom in the DFT code (1 atoms): 31 s on 8 vCPUs (AMD EPYC).", "r²SCAN+rVV10 single points for the adatom's vibrations in the DFT code, 5 runs (109 atoms): 26 to 33 s each on one H100.", "PBEsol relaxation of a bulk metal in the DFT code (2 atoms): 8 s on 8 vCPUs (AMD EPYC).", "PBEsol relaxation of a clean slab, 2 runs (108 atoms): 30 to 215 s each on 16 vCPUs (AMD EPYC).", "PBEsol single point of a clean slab, with the search for lower states, in the DFT code (108 atoms): 244 s on 16 vCPUs (AMD EPYC).", "PBEsol states of a free atom in the DFT code (1 atoms): 11 s on 8 vCPUs (AMD EPYC).", "PBEsol points that settle a minimum, and its search for lower states, in the DFT code, 2 runs (109 atoms): 28 to 33 s each on one H100.", "PBEsol points that settle a saddle, and its search for lower states, in the DFT code, 4 runs (109 atoms): 29 to 37 s each on one H100.", "RPBE relaxation of a bulk metal in the DFT code (2 atoms): 8 s on 8 vCPUs (AMD EPYC).", "RPBE relaxation of a clean slab, 2 runs (108 atoms): 67 to 287 s each on 16 vCPUs (AMD EPYC).", "RPBE single point of a clean slab, with the search for lower states, in the DFT code (108 atoms): 259 s on 16 vCPUs (AMD EPYC).", "RPBE states of a free atom in the DFT code (1 atoms): 11 s on 8 vCPUs (AMD EPYC).", "RPBE points that settle a minimum, and its search for lower states, in the DFT code, 4 runs (109 atoms): 32 to 42 s each on one H100.", "RPBE points that settle a saddle, and its search for lower states, in the DFT code, 5 runs (109 atoms): 34 to 41 s each on one H100.", "RPBE single points that steer the search in the DFT code, 7 runs (109 atoms): 9 to 29 s each on one H100.", "search for sites and paths on the learned potential PET-OMat-S v1.0.0, corrected to the DFT points so far, 2 runs (109 atoms): 387 to 833 s each on 8 vCPUs (AMD EPYC, Intel Xeon)."]}